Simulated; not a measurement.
{"formula": "C4H20MnN4O18V6", "space_group": "P-1", "property": "surface energy and band edges", "of": {"face": "(0 1 0)", "termination": "O, with H at 0.08 Å and OH2 at 0.40 Å beneath it as cut"}, "method": {"name": "r²SCAN+U+rVV10 (U = 1.7 eV on Mn and 1 eV on V) on a slab, with HSE06 for the band edges that are marked so", "program": "dft", "known_error": "Magnets with a gap are untested, and on ten faces of other crystals ionisation energies were on average 0.8 eV too low in r²SCAN and 0.4 eV off in HSE06, and up to 1.7 and 1.1 too low. No slab in those tests had a U."}, "notes": ["The slab was started in the crystal's magnetic order, and no other was tried at the face.", "Layers, chains or molecules can stay where the learned potential left them, with forces under the limit, so the outer atoms' moves are unsure.", "The moments are sizes, for each element's outermost atoms, however deep those lie. Each is within a sphere whose radius is about 0.4 of its atom's shortest bond, so a change in that bond at the face changes the value by that alone.", "The cut breaks only hydrogen bonds, 9.6 H···O (1.82 to 2.27 Å) per nm², for the two new faces together.", "With a U, the d or f electrons at a face may have several states, and no other was sought.", "The slab is bare and stoichiometric. A learned potential (PET-OMat) chose its cut and starting positions, from which r²SCAN+U+rVV10 relaxed it, with its middle held. A reconstruction may have been missed.", "The remaining notes are on the crystal's structure and ground state.", "In our tests on oxides, the gap in r²SCAN with a U missed measured ones by 0.5 eV on average, and was about as often too wide as too narrow.", "r²SCAN+U+rVV10 can choose the wrong magnetic order, or give one to a crystal that really has none."], "caution": "The crystal's structure or ground state is in some doubt; see the notes after the results.", "structure": {"cell": {"a": 8.007, "b": 8.363, "c": 8.714, "alpha": 77.78, "beta": 63.49, "gamma": 83.6}, "sites": [["N", "2i", 0.28, 0.6671, 0.2088], ["N", "2i", 0.3181, 0.3639, 0.8226], ["H", "2i", 0.1595, 0.7164, 0.2015], ["H", "2i", 0.2346, 0.2843, 0.9362], ["H", "2i", 0.245, 0.5737, 0.3166], ["H", "2i", 0.234, 0.4128, 0.7629], ["H", "2i", 0.2878, 0.8765, 0.3016], ["H", "2i", 0.3558, 0.6175, 0.0972], ["H", "2i", 0.3598, 0.4588, 0.8557], ["H", "2i", 0.4261, 0.1758, 0.6787], ["H", "2i", 0.4492, 0.6393, 0.4174], ["H", "2i", 0.4596, 0.8664, 0.0875], ["Mn", "1a", 0, 0, 0], ["V", "2i", 0.0241, 0.7133, 0.7443], ["V", "2i", 0.1737, 0.2285, 0.5345], ["V", "2i", 0.4151, 0.7915, 0.7554], ["C", "2i", 0.3872, 0.7958, 0.2185], ["C", "2i", 0.4799, 0.276, 0.7042], ["O", "2i", 0.014, 0.2164, 0.4469], ["O", "2i", 0.0544, 0.4686, 0.1608], ["O", "2i", 0.0719, 0.1603, 0.7496], ["O", "2i", 0.0828, 0.1641, 0.1078], ["O", "2i", 0.2308, 0.4187, 0.5027], ["O", "2i", 0.2695, 0.7149, 0.683], ["O", "2i", 0.2856, 0.9163, 0.8908], ["O", "2i", 0.381, 0.1121, 0.4242], ["O", "2i", 0.4798, 0.6331, 0.8668]], "relaxed_in": "r²SCAN+U+rVV10 (U = 1.7 eV on Mn and 1 eV on V)", "starting_structure": "a measured one from the Crystallography Open Database", "slab": {"atoms": 159, "thickness_A": 24.5, "surface_cell": {"a": 8.01, "b": 8.71, "gamma": 116.5}}}, "values": {"surface_energy_J_per_m2": 0.39, "cleavage_energy_meV_per_A2": 48.3, "ionisation_energy_eV": 6.21, "electron_affinity_eV": 4.27, "ionisation_energy_hse06_eV": 6.75, "electron_affinity_hse06_eV": 3.9, "gap_at_face_eV": 1.94, "tensile_surface_stress_averaged_over_directions_N_per_m": 0.3, "outer_atoms_move_out_from_slab_middle_A": {"O": 0.07}, "moment_within_spheres_of_topmost_atoms_μB": {"Mn": 4.13}, "their_moment_within_spheres_in_the_crystal_μB": {"Mn": 4.14}}, "ground_state": {"method": "r²SCAN+U+rVV10", "program": "dft", "energy_above_hull_meV_per_atom": 110, "magnetic_order": "ferromagnetic", "kind_of_order_is_decided_in_this_method": false}, "notes_on_the_results": {"notes": ["The remaining notes are on the crystal's structure and ground state.", "The magnetic order is undecided, since the lowest states are too close to rank with confidence. The spins lie 8.0 Å or more apart and hardly couple, so they would be paramagnetic at all but the lowest temperatures."]}, "run_times": {"this_property": ["The learned potential PET-OMat, first guess at the structure, which DFT may not use (53 atoms): 31 s on 4 vCPUs (AMD EPYC).", "The learned potential PET-OMat, screening and relaxations of candidate slabs, 6 runs: from 10 s (at most 96 atoms) to 24 min (at most 200 atoms, 13 faces) on 16 vCPUs, summing to 36 min.", "r²SCAN+U+rVV10 relaxation in a fixed cell, 6 runs (4 k-points, spin-polarised, cell with vacuum): from 77 s (106 atoms, 5 steps) to 8.4 min (212 atoms, 8 steps) on 16 vCPUs (Intel Xeon), summing to 26 min.", "r²SCAN+U+rVV10 single point, 12 runs (spin-polarised): from 26 s (53 atoms, 3×3×3 k-mesh) to 5.0 min (212 atoms, 6 k-points, cell with vacuum) on 16 vCPUs (Intel Xeon), summing to 21 min.", "r²SCAN+U+rVV10 single point with band energies, 4 runs (spin-polarised): from 20 s (53 atoms, 18 k-points, bands at 1 k-point) to 7.9 min (212 atoms, 6 k-points, bands at 17 k-points, cell with vacuum) on 16 vCPUs (Intel Xeon), summing to 17 min.", "HSE06 single point with band energies (53 atoms, 18 k-points, bands at 4 k-points, spin-polarised): 2.2 min on 32 vCPUs (Intel Xeon).", "HSE06 single point, 3 runs (spin-polarised, cell with vacuum): from 3.9 min to 7.1 min (both of those: 106 atoms, 4 k-points) on 16 vCPUs (Intel Xeon), summing to 16 min.", "Together these used 32 vCPU-hours.", "These runs were for 3 cuts of its faces together."]}}